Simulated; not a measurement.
{"formula": "Ag2SnTe2Se", "space_group": "Cmc2_1", "property": "point defect", "of": {"defect": "N on Te's site"}, "method": {"name": "DD-RSH-CAM supercell at one k-point, with the atoms held where r²SCAN+rVV10 left them after a search in PBEsol, and corrected for its size", "program": "VASP 6.6.1, with our DFT code for the band gap and the permittivities, and pydefect 0.10.1 for the correction", "known_error": "Four deep acceptors' levels were 0.4 to 1.2 eV deeper than measured."}, "notes": ["Those differ slightly, which adds to the error of any difference between the runs, and can by itself fail a check.", "Charges from +1 to −1 were calculated, in a supercell of 48 atoms whose images lie 10.5 Å apart. There, at one mean-value k-point, away from Γ, VASP relaxed eight defect structures with PBEsol, and then, with r²SCAN+rVV10, the best at each charge that the defect held. A relaxation stops, often at its first step in the second functional, once it is predicted to gain under 4 meV more in the first or 8 meV in the second, and that gain is counted. One that runs out of steps may have up to 50 meV left. The size correction (after Kumagai and Oba) uses a static permittivity of 12.0 to 14.3 by axis, from our DFT code's perturbation theory with r²SCAN. That functional gives this crystal a direct gap of only 0.20 eV, so the permittivity is a rough one, from a coarse k-mesh that avoids the points of high symmetry.", "Only the nearest neighbours are listed, so longer bonds may be left out.", "The remaining notes are on the crystal's structure and ground state.", "The ground state's two gaps alone don't show whether spin–orbit coupling has inverted the bands.", "r²SCAN+rVV10 puts Cu's and Ag's filled d levels too high, so such a compound's gap is typically 0.6 to 1.1 eV too narrow, and can close."], "caution": "Some of these results are doubtful; see the notes after them.", "structure": {"cell": {"a": 13.449, "b": 7.629, "c": 7.246}, "sites": [["Ag", "8b", 0.1559, 0.1683, 0], ["Sn", "4a", 0, 0.3402, 0.494], ["Te", "8b", 0.1681, 0.1746, 0.379], ["Se", "4a", 0, 0.3385, 0.8631]], "relaxed_in": "r²SCAN+rVV10", "starting_structure": "a calculated one from the Alexandria database"}, "values": {"host_band_gap_eV": 0.67, "stable_charges": [0, -1], "transition_levels": [{"charges": "0/-1", "above_valence_band_eV": null, "below_conduction_band_eV": null}]}, "ground_state": {"method": "r²SCAN+rVV10", "program": "our DFT code", "energy_above_hull_meV_per_atom": 58, "magnetic_order": "none"}, "notes_on_the_results": {"notes": ["VASP then ran DD-RSH-CAM on three of the defect's structures and on the perfect cell, with the atoms held. Those are the states that were stable in r²SCAN or might become so, and the hybrid hasn't tested any other charge. The valence-band top is the perfect cell's highest level, moved by r²SCAN's step from its k-point to the true top, and the gap of 0.7 eV is DD-RSH-CAM's by our DFT code. These values leave out spin–orbit coupling, which narrows the ground state's gap by 0.09 eV. DD-RSH-CAM's share of exact exchange falls from 100% at short range to 8% at long range, which is the inverse of the crystal's electronic permittivity, and is half way between at 0.4 Å.", "A carrier that is widely spread in r²SCAN isn't shown to be localised in the hybrid. In so small a cell its exchange with itself and the size correction then make its level too deep, so that isn't settled. In our tests such acceptors came out 0.15 to 0.35 eV deeper than measured.", "As the Fermi level rises through the gap, the defect's charge goes from 0 to −1. (0/−1) isn't settled, and came out 0.15 eV above the valence-band top and 0.52 eV below the conduction-band bottom. No positive state was found to be stable in the gap.", "Counting from the valence-band top, the study from r²SCAN+rVV10's energies, in HSE06's gap of 0.5 eV, has (0/−1) shallow, about 0.082 eV from the valence-band top by a hydrogen-like model.", "At a charge of −1, it has 1 Sn at 1.99 Å and 3 Ag at 2.16 to 2.20 Å, where Te had 1 Sn at 2.72 Å and 3 Ag at 2.75 to 2.79 Å, and lies 0.4 Å off the site, and one Ag atom has moved 1.0 Å towards the defect's site. At a charge of 0, with one unpaired electron and 43% of the atoms' spin on one N, it has 1 Sn at 2.00 Å and 3 Ag at 2.15 to 2.21 Å, where Te had 1 Sn at 2.72 Å and 3 Ag at 2.75 to 2.79 Å, and lies 0.4 Å off the site, and one Ag atom has moved 1.1 Å towards the defect's site.", "At a charge of −1, DD-RSH-CAM leaves a force of 0.8 eV/Å, net of any in the perfect cell, on an atom, so that state might gain up to some tenths of an eV by relaxing."]}, "run_times": {"this_property": ["Our DFT code, r²SCAN DFPT permittivity and Born charges with their ground state (12 atoms, 5×5×5 k-mesh, 576-point k-mesh for the density and further k-points of its own for the field's response): 3.0 min on 16 vCPUs (AMD EPYC).", "Our DFT code, RPA@r²SCAN dielectric matrix at one q-point with its ground state (12 atoms, 2 k-points, 1,551 empty bands, 150 eV screening cutoff): 53 s on 16 vCPUs (AMD EPYC).", "Our DFT code, DD-RSH-CAM single point, 2 runs (12 atoms, 48 k-points): 4.8 to 6.0 min each on 16 vCPUs (AMD EPYC).", "Our DFT code, DD-RSH-CAM's screened stand-in single point with band energies, 2 runs (12 atoms, 48 k-points): 4.7 min (bands at 2 k-points) and 6.0 min (bands at 4 k-points) on 16 vCPUs (AMD EPYC).", "Our DFT code, r²SCAN single point, 2 runs (12 atoms): 32 s (36 k-points) and 43 s (5×5×5 k-mesh) on 4 vCPUs (Intel Xeon).", "Our DFT code, r²SCAN single point with band energies, 2 runs (12 atoms, 72 k-points): 37 s (bands at 11 k-points) and 3.5 min (bands at 76 k-points) on 4 vCPUs.", "Our DFT code, HSE06 single point with band energies, 2 runs (12 atoms, 48 k-points): 4.6 min (bands at 2 k-points) and 5.1 min (bands at 4 k-points) on 16 vCPUs (AMD EPYC).", "Our DFT code, HSE06 single point (12 atoms, 48 k-points): 3.4 min on 16 vCPUs (AMD EPYC).", "Our DFT code, r²SCAN single point with band energies (12 atoms, 64 k-points, bands at 4 k-points): 21 s on 4 vCPUs (AMD EPYC).", "Our DFT code, r²SCAN DFPT permittivity and Born charges with their ground state (12 atoms, 3×3×3 k-mesh): 3.4 min on 16 vCPUs (AMD EPYC).", "Our DFT code, r²SCAN DFPT Γ-point phonons with their ground state (12 atoms, 3×3×3 k-mesh): 40 min on 16 vCPUs (AMD EPYC).", "pydefect, finite-size charge corrections, 8 runs: 2 to 3 s each on 4 vCPUs (AMD EPYC), summing to 17 s.", "Its runs, timed or not, include those on the perfect crystal, and the semilocal search for the defect's structures."]}}